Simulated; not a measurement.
{"formula": "Ta6V3Ni3C2", "space_group": "Imm2", "property": "relaxed structure and formation energy", "method": {"name": "r²SCAN", "program": "dft", "known_error": "On alloys and other crystals with few anions or none in our tests, it missed measured formation enthalpies by 0.05 eV per atom and volumes by 1.5% on average. Its competing phases and elements may have used any of our builds. Put on one zero, their energies agreed within 0.13 meV per atom in nine of ten, but about one magnetic run in fifty ended in another state."}, "notes": ["A learned potential took the relaxation's first steps, and DFT finished it. No distortion of lower symmetry was looked for, except any that an order of spins or orbitals brings, so the crystal may be unstable against one.", "The values with spin–orbit coupling rest on a further run, with no atom moved. All the others leave it out.", "The hull is built from a list of measured and predicted phases of these elements, in the same method. Most of those were relaxed by a learned potential and then loosely by DFT, which in a few left the potential's cell as it was.", "In our tests the cohesive energies of 22 transition metals missed by 0.4 eV per atom on average, and a compound carries its elements' errors in proportion.", "The states at the Fermi level are averaged over about 0.1 eV.", "A label such as Ta1 counts that element's sites, in the structure's order.", "Our list of phases has no other structure of this formula, so none was compared.", "The relaxed crystal is itself among the listed phases, one from the Materials Project."], "values": {"formation_energy_eV_per_atom": -0.436, "energy_above_hull_meV_per_atom": 0, "cohesive_energy_eV_per_atom": 6.93, "band_gap_eV": 0.0, "states_at_fermi_level_per_eV_per_atom": 0.71, "unenhanced_sommerfeld_coefficient_mJ_per_K2_per_mol_of_atoms": 1.68, "density_g_per_cm3": 12.65, "volume_Å3_per_atom": 13.49, "magnetic_order": "none", "formation_energy_with_spin_orbit_eV_per_atom": -0.442, "band_gap_with_spin_orbit_eV": 0.0, "states_at_fermi_level_with_spin_orbit_per_eV_per_atom": 0.72, "dimensions_of_bonding": 3, "is_polar": true, "nearest_neighbours_Å": {"Ta–C": 2.14, "V–Ni": 2.38, "V–V": 2.52}, "neighbours": {"Ta1 and Ta4": "2 C at 2.14 to 2.15 Å (142° apart), 4 Ni at 2.80 to 3.01 Å, 2 V at 2.91 to 2.92 Å and 8 Ta at 3.04 to 3.05 Å", "Ta2 and Ta3": "2 C at 2.17 to 2.19 Å (136 to 137° apart), 4 V at 2.76 to 2.97 Å, 2 Ni at 2.77 to 2.91 Å and 8 Ta at 3.01 to 3.14 Å", "Ta5 and Ta6": "2 C at 2.16 to 2.17 Å (139 to 140° apart), 3 V at 2.76 to 2.97 Å, 3 Ni at 2.78 to 2.96 Å and 8 Ta at 3.01 to 3.14 Å", "V1": "4 Ni (2 at 2.39, 1 at 2.45 and 1 at 2.49 Å), 2 V at 2.52 Å and 6 Ta (3 at 2.92, 1 at 2.95 and 2 at 2.96 Å) [icosahedron]", "V2": "5 Ni (1 at 2.38, 2 at 2.45 and 2 at 2.46 Å), 1 V at 2.53 Å and 6 Ta (2 at 2.90, 1 at 2.91 and 3 at 2.97 Å) [icosahedron]", "V3": "4 V (2 at 2.52, 1 at 2.53 and 1 at 2.62 Å), 2 Ni at 2.58 Å and 6 Ta (3 at 2.76, 1 at 2.89 and 2 at 2.93 Å) [icosahedron]", "Ni1": "3 V (1 at 2.45 and 2 at 2.46 Å), 3 Ni (2 at 2.54 and 1 at 2.58 Å) and 6 Ta at 2.77 to 2.94 Å [icosahedron]", "Ni2": "5 V (2 at 2.45, 1 at 2.49 and 2 at 2.58 Å), 1 Ni at 2.52 Å and 6 Ta at 2.79 to 2.97 Å [icosahedron]", "Ni3": "3 V (1 at 2.38 and 2 at 2.39 Å), 3 Ni (1 at 2.51 and 2 at 2.54 Å) and 6 Ta (3 at 2.81, 2 at 2.95 and 1 at 3.01 Å) [icosahedron]", "C1 and C2": "6 Ta at 2.14 to 2.19 Å [CTa₆ octahedron]"}, "lowest_mixture_of_other_formulas": [{"formula": "Ta2C", "space_group": "P-3m1", "share_of_atoms": 0.429, "formation_energy_eV_per_atom": -0.698, "structure_is_from": "the Materials Project"}, {"formula": "TaNi3", "space_group": "I4/mmm", "share_of_atoms": 0.26, "formation_energy_eV_per_atom": -0.341, "structure_is_from": "the Materials Project"}, {"formula": "TaV2", "space_group": "P6_3/mmc", "share_of_atoms": 0.234, "formation_energy_eV_per_atom": -0.136, "structure_is_by_analogy": true}, {"formula": "V3Ni", "space_group": "Pm-3n", "share_of_atoms": 0.078, "formation_energy_eV_per_atom": -0.17, "structure_is_from": "the Materials Project"}], "energy_above_that_mixture_meV_per_atom": -3}, "structure": {"cell": {"a": 8.099, "b": 8.121, "c": 11.488}, "sites": [["Ta", "2a", 0, 0, 0], ["Ta", "2a", 0, 0, 0.3791], ["Ta", "2b", 0, 0.5, 0.1313], ["Ta", "2b", 0, 0.5, 0.7494], ["Ta", "8e", 0.1896, 0.1899, 0.1855], ["Ta", "8e", 0.1907, 0.3101, 0.9348], ["V", "4c", 0.2411, 0, 0.8114], ["V", "4d", 0, 0.2512, 0.5666], ["V", "4d", 0, 0.3388, 0.3554], ["Ni", "4c", 0.1596, 0, 0.6059], ["Ni", "4c", 0.3447, 0, 0.0153], ["Ni", "4d", 0, 0.1548, 0.7622], ["C", "4c", 0.2493, 0, 0.3097], ["C", "4d", 0, 0.2493, 0.0605]], "relaxed_in": "r²SCAN", "before_relaxation": {"source": "a calculated one from the Materials Project", "space_group": "Imm2", "cell": {"a": 8.131, "b": 8.157, "c": 11.536}, "sites": [["Ta", "2a", 0, 0, 0], ["Ta", "2a", 0, 0, 0.3762], ["Ta", "2b", 0, 0.5, 0.1284], ["Ta", "2b", 0, 0.5, 0.7494], ["Ta", "8e", 0.1894, 0.1888, 0.1848], ["Ta", "8e", 0.1902, 0.3112, 0.9346], ["V", "4c", 0.2416, 0, 0.8104], ["V", "4d", 0, 0.2508, 0.5664], ["V", "4d", 0, 0.3382, 0.3549], ["Ni", "4c", 0.1595, 0, 0.6055], ["Ni", "4c", 0.3448, 0, 0.0146], ["Ni", "4d", 0, 0.1567, 0.7629], ["C", "4c", 0.2496, 0, 0.3091], ["C", "4d", 0, 0.2491, 0.0599]]}}, "notes_on_the_results": {"notes": ["The formation energy is relative to bcc Ta, bcc V, ferromagnetic fcc Ni and graphite.", "The TaV₂ in the mixture lies 15 meV per atom below a measured form, which is in space group Fd-3m (COD 1527465).", "No lower state came from starting with parallel or opposed spins. The first, coarse run had moments, which died in the relaxation."]}, "run_times": {"relaxation_and_ground_state": ["The learned potential PET-OMat, first guess at the structure, which DFT may not use (28 atoms): 10 s on 4 vCPUs (AMD EPYC).", "r²SCAN single point, 8 runs (28 atoms): from 29 s (128 k-points, light settings) to 8.2 min (6×6×6 k-mesh) on 4 vCPUs, summing to 24 min.", "r²SCAN single point, 3 runs (spin-polarised, light settings): from 47 s (28 atoms, 108 k-points) to 1.9 min (56 atoms, 54 k-points) on 16 vCPUs (AMD EPYC), summing to 4.3 min.", "r²SCAN single point, 2 runs (56 atoms, spin-polarised, light settings): 7 s (64 k-points) and 8 s (54 k-points) on one H100 GPU.", "r²SCAN relaxation (28 atoms, 5×5×5 k-mesh, spin-polarised, 7 steps): 2.5 min on 16 vCPUs (AMD EPYC).", "r²SCAN relaxation (28 atoms, 5×5×5 k-mesh, spin-polarised, 7 steps): 10 s on one H100 GPU.", "r²SCAN single point with band energies (28 atoms, 5×5×5 k-mesh, bands at 95 k-points): 47 s on 16 vCPUs (AMD EPYC).", "r²SCAN single point with density of states (28 atoms, 48 k-points, 384-point k-mesh for the density of states): 65 s on 4 vCPUs (Intel Xeon 6975P-C).", "r²SCAN+SOC single point with density of states (28 atoms, 48 k-points, 384-point k-mesh for the density of states): 2.8 min on 16 vCPUs (AMD EPYC).", "Together these used 4.5 vCPU-hours and 26 s of an H100."]}}